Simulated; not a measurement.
{"formula": "AgGa3(BO3)4", "space_group": "R32", "property": "lattice thermal conductivity", "of": {"temperature_K": 600}, "method": {"name": "the phonons' Boltzmann equation with three-phonon, four-phonon and isotope scattering but none by electrons or spins, and wave-like tunnelling between branches, on forces from r²SCAN", "program": "The DFT code, phono3py 4.13 and FourPhonon 1.3, with our own scripts for the force constants", "known_error": "In our tests near 300 K, some in PBEsol, crystals that were too anharmonic for this method or had imaginary modes came out at 0.3 to 4 times the measured value."}, "notes": ["The crystal is taken as perfectly ordered, and any mixing of its elements on one kind of site, as in a solid solution, would usually lower the conductivity, and greatly if their masses differ widely.", "The supercells' electrons are smeared by 0.2 eV, which weakens any anomaly that comes from the Fermi surface.", "Wavevectors q are in the reciprocal axes of the conventional cell. After ≡ comes the shortest equivalent one.", "The remaining notes are on the crystal's structure and ground state.", "Without a U, r²SCAN can turn an insulating oxide or halide with moments into a metal.", "r²SCAN can give a metal moments that are too large, or that the real one lacks, and can choose the wrong order."], "caution": "Some of these results are doubtful; see the notes after them.", "structure": {"cell": {"a": 9.453, "c": 7.402}, "sites": [["Ag", "3a", 0, 0, 0], ["Ga", "9d", 0.5539, 0, 0], ["B", "3b", 0, 0, 0.5], ["B", "9e", 0.4479, 0, 0.5], ["O", "9e", 0.592, 0, 0.5], ["O", "9e", 0.8547, 0, 0.5], ["O", "18f", 0.0293, 0.2175, 0.182]], "relaxed_in": "r²SCAN", "starting_structure": "a calculated one from the Alexandria database"}, "values": {"conductivity_W_per_m_K": null}, "ground_state": {"method": "r²SCAN", "program": "dft", "energy_above_hull_meV_per_atom": 86, "magnetic_order": "ferromagnetic"}, "notes_on_the_results": {"notes": ["The conductivity isn't settled, since at 600 K the calculated widths of its phonons are on average 14.9% of their frequencies, and we trust this perturbation theory only up to 8%. The fitted force constants give no imaginary phonon.", "The solution itself came to 1.02 W/(m K), as a mean over directions. That and the figures below may be far off, and count as no values. In our tests, crystals that were too anharmonic mostly came out at 0.4 to 0.9 times their measured conductivities, but CuI at 4 times. The force constants were fitted to the forces in 70 randomly displaced supercells, without the long-range forces of Born charges, which need a gap.", "By direction, the solution came to 1.13 W/(m K) in the plane of a and b, and 0.80 along c.", "The forces are those of the ferromagnetic state that was calculated, at 0 K. Heat that the spins carry is left out, and so is their scattering of phonons. That scattering would lower the lattice's part, above all where the spins are disordered. In r²SCAN the crystal has no gap, or one of under 0.1 eV. Heat that electrons carry, which is most of a good metal's, is left out, and so is their scattering of phonons. In our test, InAs, InSb and black phosphorus, whose calculated gaps are under 0.1 eV, came within 13% of their measured conductivities. Cu, TiC and θ-TaN came within 15% of the lattice's part in published calculations that have that scattering, but W was 4 times as high. Al was about 2 to 3.5 times as high as published even without it. TiN, HfN, TaC and NbC, which were checked for their high values, were 4 to 9 times as high as published lattice parts.", "The heat capacity is 3.70 MJ/(m³ K). In displacements as large as classical thermal motion's, the cubic forces are 21% of the harmonic ones. The strongest bonds set that figure, which says little of a loosely held atom. Over all the modes, most of which carry little heat, the phonons' widths are on average 14.9% of their frequencies. Four-phonon collisions make 25% of the scattering of those that carry the heat.", "Half of the heat is carried by phonons below 227 cm⁻¹, and nine tenths below 469, in a spectrum that reaches 1329 and whose widest gap runs from 1003 to 1218. Half is carried by free paths of over 0.38 nm, in modes that hold 8.2% of the heat capacity. Half is carried by phonons that are faster than 1.8 km/s, and half by those that live longer than 0.23 ps. These medians follow whichever modes still carry the heat, so more scattering can raise them.", "By frequency, in steps of 100 cm⁻¹ from zero, the shares of the heat are 20, 25, 14, 21, 11, 1 and 4%, with 4% above 700. By branch, counted from the lowest at each wavevector, the first 6 carry 6, 7, 4, 8, 5 and 6%, and the other 54 together 64%.", "These are the 8 modes with the largest shares of the heat on this mesh of 375 wavevectors, each with its number of equivalent wavevectors, its frequency, speed and lifetime, and their joint share: branch 2 at q = (1/5, 0, 0), ×6, 36 cm⁻¹, 3.9 km/s, 0.82 ps, 2.5%; branch 2 at q = (0, 1/5, 1/5), ×6, 47 cm⁻¹, 2.9 km/s, 1.4 ps, 2.2%; branch 1 at q = (1/5, 0, 0), ×6, 27 cm⁻¹, 3.2 km/s, 1.1 ps, 2.2%; branch 1 at q = (0, 0, 1/5), ×2, 29 cm⁻¹, 2.9 km/s, 2.8 ps, 1.9%; branch 2 at q = (0, 0, 1/5), ×2, 31 cm⁻¹, 3.4 km/s, 1.1 ps, 1.1%; branch 1 at q = (1/5, 0, 1/5), ×6, 42 cm⁻¹, 3.0 km/s, 0.59 ps, 1.0%; branch 2 at q = (1/5, 0, 1/5), ×6, 44 cm⁻¹, 2.3 km/s, 0.95 ps, 1.0%; branch 3 at q = (1/5, 0, 0), ×6, 57 cm⁻¹, 3.1 km/s, 0.52 ps, 0.9%. The modes nearest Γ also stand for the longer waves that the mesh misses, so their shares, and those of the lowest frequencies, depend on the mesh. The four-phonon rates are sampled at random, so the lifetime and share of a mode that is scattered mostly that way can be far off.", "It would be 14% higher without four-phonon scattering, 1% higher with one isotope of each element, and the same by relaxation times. Tunnelling between modes gives 71% of it, or 0.73 W/(m K), which is left out of the shares of the heat above. In grains of 100 nm, whose walls scatter every phonon, it is 1.02 W/(m K), or 100% as much. That includes 0.73 W/(m K) of tunnelling, which was calculated again with the walls' scattering added to the modes' widths. Of the heat in those grains, tunnelling aside, half is carried below 231 cm⁻¹ and nine tenths below 469, and the lowest three branches carry 17%. With tunnelling, the conductivity within such a grain is 1.13 W/(m K) along a, 1.13 along b and 0.80 along c. Tunnelling isn't calculated again for the mean values without four-phonon scattering and with one isotope of each element, but is held at 0.73 W/(m K).", "By the fitted force constants, the lowest optical mode at Γ is 69 cm⁻¹, moving the atoms mostly along c, with 78% of its kinetic energy on Ag and 12% on O; and the lowest mode of the waves that double the cell, at q = (0, 1/2, 1) ≡ (1/2, 1/2, 0), is 42 cm⁻¹, moving the atoms mostly perpendicular to c, with 88% of its kinetic energy on Ag. A mode can be low because its atoms are heavy, so these shares needn't show which atom is held most loosely.", "At 600 K its phonons are strongly damped. Heat then also shifts their frequencies, which is left out, and can change the value by a third or more.", "Its harmonic spectrum, by frozen waves, has a mode of 46i cm⁻¹ at Γ, so the crystal may distort at 0 K, and all of this is for the undistorted structure. r²SCAN can invent an imaginary mode in a magnetic metal: in our test it gave a stable ferromagnet (hcp Co) a large one, in two programs. In those waves only one wavevector has an imaginary mode, as in that test, so it may well be invented, and the same error may be in the other modes."]}, "run_times": {"this_property": ["Drawing of randomly displaced supercells: 2 s on 4 vCPUs (Intel Xeon).", "r²SCAN single point, 74 runs (spin-polarised): from 17 s (60 atoms, 32 k-points) to 6.9 min (100 atoms, 72 k-points) on 16 vCPUs, summing to 84 min.", "phono3py and FourPhonon, phonon Boltzmann transport with three-phonon scattering and randomly sampled four-phonon processes, after a fit of force constants to given forces (20 atoms, 375 three-phonon q-points): 3.7 min on 16 vCPUs (AMD EPYC).", "Together these used 23 vCPU-hours."]}}